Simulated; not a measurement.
{"formula": "K5TlF6", "space_group": "C2/m", "property": "relaxed structure and formation energy", "method": {"name": "r²SCAN", "program": "our DFT code", "known_error": "On oxides and halides in our tests, it missed measured formation enthalpies by 0.07 eV per atom and volumes by 1% on average. Its competing phases and elements may have used any of our builds. Put on one zero, their energies agreed within 0.13 meV per atom in nine of ten, but about one magnetic run in fifty ended in another state."}, "notes": ["A learned potential took the relaxation's first steps, and DFT finished it. No distortion of lower symmetry was looked for, except any that an order of spins or orbitals brings, so the crystal may be unstable against one.", "The values with spin–orbit coupling rest on a further run, with no atom moved. All the others leave it out. In our tests on six compounds, our DFT code and VASP differed by 0.01 eV per atom on average in the coupling's effect on the formation energy.", "The hull is built from a list of measured and predicted phases of these elements, in the same method. Most of those were relaxed by a learned potential and then loosely by DFT, which in a few left the potential's cell as it was.", "Without spin–orbit coupling, which lowers free atoms of Tl, Pb, Bi and Po, the cohesive energy is too high.", "A label such as K1 counts that element's sites, in the structure's order.", "The formation energy is relative to bcc K, hcp Tl and F₂ molecules.", "Our list of phases has no other structure of this formula, so none was compared.", "Without spin–orbit coupling, the gap in r²SCAN of a halide of Tl or Pb is typically about 10% too narrow.", "With spin–orbit coupling a gap in r²SCAN is usually too narrow, so it needn't be nearer the real one than the gap without."], "values": {"formation_energy_eV_per_atom": -2.745, "energy_above_hull_meV_per_atom": 9, "cohesive_energy_eV_per_atom": 3.71, "band_gap_eV": 5.25, "gap_is_direct": false, "least_direct_gap_eV": 5.27, "density_g_per_cm3": 3.69, "volume_Å3_per_atom": 19.28, "magnetic_order": "none", "formation_energy_with_spin_orbit_eV_per_atom": -2.73, "band_gap_with_spin_orbit_eV": 4.86, "least_direct_gap_with_spin_orbit_eV": 4.89, "dimensions_of_bonding": 3, "is_polar": false, "nearest_neighbours_Å": {"K–F": 2.62, "Tl–F": 2.74}, "neighbours": {"K1": "6 F (2 at 2.62 and 4 at 2.69 Å) [KF₆ octahedron]", "K2": "6 F (2 at 2.63, 2 at 2.68 and 2 at 2.69 Å) [KF₆ octahedron]", "K3": "6 F (2 at 2.67 and 4 at 2.68 Å) [KF₆ octahedron]", "Tl": "6 F at 2.74 Å [TlF₆ octahedron]", "F1": "5 K (1 at 2.62 and 4 at 2.68 Å) and 1 Tl at 2.74 Å", "F2": "5 K at 2.63 to 2.69 Å and 1 Tl at 2.74 Å"}, "shortest_distances_of_other_pairs_Å": {"K–K": 3.76, "K–Tl": 3.78}, "lowest_mixture_of_other_formulas": [{"formula": "KF", "space_group": "Fm-3m", "share_of_atoms": 0.833, "formation_energy_eV_per_atom": -2.929, "structure_is_from": "the Materials Project"}, {"formula": "TlF", "space_group": "Pbcm", "share_of_atoms": 0.167, "formation_energy_eV_per_atom": -1.882, "structure_is_from": "the Materials Project"}], "energy_above_that_mixture_meV_per_atom": 9}, "structure": {"cell": {"a": 6.57, "b": 11.376, "c": 6.569, "beta": 109.5}, "sites": [["K", "2a", 0, 0, 0], ["K", "4g", 0, 0.3349, 0], ["K", "4h", 0, 0.1669, 0.5], ["Tl", "2d", 0, 0.5, 0.5], ["F", "4i", 0.2431, 0, 0.7545], ["F", "8j", 0.2442, 0.1708, 0.2453]], "relaxed_in": "r²SCAN", "before_relaxation": {"source": "a calculated one from the Alexandria database", "space_group": "C2/m", "cell": {"a": 6.694, "b": 11.593, "c": 6.692, "beta": 109.48}, "sites": [["K", "2a", 0, 0, 0], ["K", "4g", 0, 0.3343, 0], ["K", "4h", 0, 0.1668, 0.5], ["Tl", "2d", 0, 0.5, 0.5], ["F", "4i", 0.2441, 0, 0.7546], ["F", "8j", 0.245, 0.1704, 0.2461]]}}, "notes_on_the_results": {"notes": ["The relaxed crystal is itself among the listed phases, one from Alexandria.", "No moments survive from a start with parallel spins.", "The band gap is indirect, from a point near k = (0.58, 0, 0.15) to the zone-boundary point k = (0, 0, 0.5). The least direct gap lies at the zone-boundary point k = (0, 0, 0.5). Here k is in the reciprocal axes of the conventional cell."]}, "run_times": {"relaxation_and_ground_state": ["The learned potential PET-MAD, first guess at the structure, which DFT may not use (12 atoms): 11 s on 4 vCPUs (Intel Xeon).", "Our DFT code, r²SCAN single point, 3 runs (12 atoms): from 5 s (3×3×3 k-mesh) to 40 s (192 k-points) on 4 vCPUs (Intel Xeon), summing to 66 s.", "Our DFT code, r²SCAN relaxation (12 atoms, 36 k-points, 4 steps): 13 s on 4 vCPUs (Intel Xeon).", "Our DFT code, r²SCAN single point with band energies (12 atoms, 36 k-points, bands at 108 k-points): 5 s on 16 vCPUs (AMD EPYC).", "Our DFT code, r²SCAN single point with band energies (12 atoms, 36 k-points, bands at 36 k-points): 19 s on 4 vCPUs (Intel Xeon).", "Our DFT code, r²SCAN+SOC single point with band energies, 2 runs (12 atoms, 3×3×3 k-mesh): 5 s (bands at 10 k-points) and 8 s (with a search for the band edges over many further k-points) on 16 vCPUs (AMD EPYC).", "Together these used 12 vCPU-minutes."]}}